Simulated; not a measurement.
{"formula": "Zn3TeO6", "space_group": "P2_1/c", "property": "band gap", "method": {"name": "HSE06, without phonons or spin–orbit coupling, but for the values that name the coupling", "program": "dft", "known_error": "In our tests on 31 oxides and halides of Zn, Cd, Ga, In, Ge, Sn or Sb, HSE06's gap was nearly always narrower than the measured one, by 0.55 eV on average."}, "notes": ["The change that spin–orbit coupling makes to the gap is from HSE06 made self-consistent with it."], "caution": "The crystal's structure or ground state is in some doubt; see the notes after the results.", "values": {"band_gap_eV": 3.22, "gap_type": "direct", "valence_top_at": "Γ", "conduction_bottom_at": "Γ", "least_direct_gap_eV": 3.22, "band_gap_with_spin_orbit_eV": 3.22, "least_direct_gap_with_spin_orbit_eV": 3.22}, "structure": {"cell": {"a": 5.181, "b": 5.173, "c": 9.378, "beta": 122.98}, "sites": [["Zn", "2a", 0, 0, 0], ["Zn", "4e", 0.2324, 0.0283, 0.7347], ["Te", "2d", 0.5, 0, 0.5], ["O", "4e", 0.1513, 0.1006, 0.2757], ["O", "4e", 0.2309, 0.6756, 0.0498], ["O", "4e", 0.4277, 0.1953, 0.0904]], "relaxed_in": "r²SCAN", "starting_structure": "a guess, made by putting other elements into another crystal's structure, and relaxing or resizing it with learned potentials"}, "ground_state": {"method": "r²SCAN", "program": "dft", "energy_above_hull_meV_per_atom": 54, "band_gap_eV": 2.02, "band_gap_with_spin_orbit_eV": 2.03, "magnetic_order": "none"}, "notes_on_the_results": {"notes": ["The remaining notes are on the crystal's structure and ground state.", "The crystal lies 54 meV per atom above another structure of this formula, one built by analogy with a form of Zn₂CoTeO₆, in space group C2/c.", "Another structure of this formula, a measured one (COD 2211529) in space group C2/c, lies 48 meV per atom below the crystal."]}, "run_times": {"this_property": ["HSE06 single point with band energies (20 atoms, 48 k-points, bands at 5 k-points): 42 s on 16 vCPUs (Intel Xeon).", "HSE06 single point (20 atoms, 24 k-points): 17 s on 16 vCPUs (Intel Xeon).", "HSE06+SOC single point (20 atoms, 24 k-points): 2.1 min on 16 vCPUs (Intel Xeon).", "Together these used 49 vCPU-minutes."]}}